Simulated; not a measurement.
{"formula": "Ti6C3ON2", "space_group": "C2/m", "property": "electric field gradients and quadrupole couplings", "method": {"name": "r²SCAN", "program": "dft", "known_error": "In our tests on 74 crystals, 83 quadrupole couplings of various elements lay typically 10% from the measured ones, and within 25% four times in five, though small ones can be far off."}, "notes": ["The gradients are for atoms at rest. Vzz is the tensor's principal value of largest size. A coupling is the size of eQVzz/h, for the isotope's tabulated quadrupole moment Q (Stone, IAEA, INDC(NDS)-0833, 2021). A site's number counts its element's sites in the structure's order."], "caution": "Some of these results are doubtful; see the notes after them.", "structure": {"cell": {"a": 13.251, "b": 3.021, "c": 6.079, "beta": 103.71}, "sites": [["Ti", "4i", 0.1671, 0, 0.0835], ["Ti", "4i", 0.1717, 0, 0.5846], ["Ti", "4i", 0.4987, 0, 0.7642], ["C", "2a", 0, 0, 0], ["C", "4i", 0.3337, 0, 0.6657], ["O", "2c", 0, 0, 0.5], ["N", "4i", 0.3345, 0, 0.1702]], "relaxed_in": "r²SCAN", "starting_structure": "a calculated one from the Alexandria database"}, "values": {"sites": {"Ti1": {"Vzz_1e21_V_per_m2": 0.15, "asymmetry": 0.35, "isotope": "49Ti", "quadrupole_coupling_size_MHz": 0.885, "highest_NQR_line_MHz": 0.187}, "Ti2": {"Vzz_1e21_V_per_m2": 2.29, "asymmetry": 0.11, "isotope": "49Ti", "quadrupole_coupling_size_MHz": 13.7, "highest_NQR_line_MHz": 2.93}, "Ti3": {"Vzz_1e21_V_per_m2": -1.86, "asymmetry": 0.52, "isotope": "49Ti", "quadrupole_coupling_size_MHz": 11.1, "highest_NQR_line_MHz": 2.32}, "C1": {"Vzz_1e21_V_per_m2": 0.72, "asymmetry": 0.2}, "C2": {"Vzz_1e21_V_per_m2": -0.35, "asymmetry": 0.02}, "O": {"Vzz_1e21_V_per_m2": -0.35, "asymmetry": 0.38, "isotope": "17O", "quadrupole_coupling_size_MHz": 0.215, "highest_NQR_line_MHz": 0.063}, "N": {"Vzz_1e21_V_per_m2": -0.29, "asymmetry": 0.87, "Vzz_axis": "at 52° to its shortest bond (to Ti)", "isotope": "14N", "quadrupole_coupling_size_MHz": 0.144, "highest_NQR_line_MHz": 0.139}}}, "ground_state": {"method": "r²SCAN", "program": "dft", "energy_above_hull_meV_per_atom": 4, "magnetic_order": "none"}, "notes_on_the_results": {"notes": ["At N, a coarser mesh of k-points changes the gradient by 7%.", "By Löwdin's projections, N's p orbital along the axis of Vzz holds 1.43 electrons, and the two across it 1.44 each on average. These counts move charge from anions to cations, so they compare only between sites with like neighbours, and to about 0.03 electron. In our tests an imbalance of under 0.2 electron followed the gradient poorly.", "At Ti1, Ti2, Ti3, C1, C2 and O, a coarser mesh of k-points may change the gradient by up to a quarter, or by 0.04 × 10²¹ V/m² where it is small.", "Where the asymmetry is near 1, Vzz's sign and axis say little."]}, "run_times": {"this_property": ["r²SCAN single point with electric field gradients, 2 runs (12 atoms): 10 s (756 k-points) and 19 s (1,617 k-points) on 16 vCPUs (AMD EPYC).", "r²SCAN single point (12 atoms, 756 k-points): 14 s on 16 vCPUs (AMD EPYC).", "Together these used 11 vCPU-minutes."]}}